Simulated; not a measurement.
{"formula": "La3MgAlS7", "space_group": "P6_3", "property": "point defect", "of": {"defect": "S vacancy", "site": ["S", "6c", 0.1031, 0.5833, 0.2743]}, "method": {"name": "r²SCAN supercell at one k-point, searched from several starting structures in PBEsol, corrected for its size, and set against HSE06's band edges", "program": "VASP 6.6.1, with our DFT code for the band edges and the permittivity, and pydefect 0.10.1 for the correction", "known_error": "Seven anion vacancies' levels were 0.6 eV from measured ones on average; formation energies were 0.5 eV off for Schottky and Frenkel pairs, nearly all in halides, and a like calculation of neutral oxygen vacancies was 0.8 eV off."}, "notes": ["The remaining notes are on the crystal's structure and ground state.", "The gap in r²SCAN is typically 20 to 30% too narrow, by our tests."], "caution": "Some of these results are doubtful; see the notes after them.", "values": {"host_band_gap_eV": 3.37, "stable_charges": [2, 0, -1], "transition_levels": [{"charges": "+2/0", "above_valence_band_eV": 2.22, "below_conduction_band_eV": 1.15}, {"charges": "0/-1", "above_valence_band_eV": 3.3, "below_conduction_band_eV": 0.07}], "formation_energy_with_fermi_level_at_valence_band_top_eV": {"+2": -2.87, "+1": -0.46, "0": 1.57, "-1": 4.87}, "formation_energy_with_fermi_level_in_mid_gap_eV": 0.5, "growth_for_these_energies": {"favours_the_defect": "most", "chemical_potentials_from_elements_at_0_K_eV": {"S": -2.42}, "in_equilibrium_with": ["elemental Al", "solid La₂S₃ from the Materials Project", "solid MgS from the Materials Project"]}, "opposite_growth": {"chemical_potentials_from_elements_at_0_K_eV": {"S": -0.04}, "in_equilibrium_with": ["solid MgS from the Materials Project", "solid LaS₂ from the Materials Project", "solid MgAl₂S₄ from the Materials Project"], "adds_to_formation_energy_eV": 2.38}, "unpaired_electrons": {"+2": 0, "0": 0, "-1": 1}, "capture_of_a_carrier": {"charge_before": 0, "captures": "hole", "zero_phonon_line_eV": 2.03, "relaxation_energy_eV": 0.8, "mean_phonon_energy_meV": 34, "huang_rhys_factor": 23.4, "classical_barrier_to_nonradiative_capture_eV": 0.48, "emission_peak_if_radiative_eV": 1.24, "emission_width_at_300_K_eV": 0.51}}, "structure": {"cell": {"a": 10.251, "c": 6.116}, "sites": [["La", "6c", 0.1396, 0.376, 0], ["Mg", "2a", 0, 0, 0.2909], ["Al", "2b", "1/3", "2/3", 0.4201], ["S", "2b", "1/3", "2/3", 0.7834], ["S", "6c", 0.0886, 0.234, 0.5473], ["S", "6c", 0.1031, 0.5833, 0.2743]], "relaxed_in": "r²SCAN", "starting_structure": "a calculated one from the Materials Project"}, "ground_state": {"method": "r²SCAN", "program": "our DFT code", "energy_above_hull_meV_per_atom": 0, "magnetic_order": "none"}, "notes_on_the_results": {"notes": ["Charges from +2 to −2 were calculated, in a supercell of 48 atoms whose images lie 10.3 Å apart. There, at one mean-value k-point, away from Γ, VASP relaxed eleven defect structures with PBEsol, and then, with r²SCAN, the best at each charge that the defect held. A relaxation stops, often at its first step in the second functional, once it is predicted to gain under 4 meV more in the first or 8 meV in the second, and that gain is counted. One that runs out of steps may have up to 50 meV left. The size correction (after Kumagai and Oba) uses a static permittivity of 15.4 to 20.0 by axis. Of three sites it is on the one that is lowest at a charge of +2, by 0.71 and 1.21 eV in PBEsol. Its other charges were started only there, and on another site its levels may differ.", "Aligned by the mean electrostatic potential, HSE06's valence-band top lies 0.37 eV below r²SCAN's, and its conduction-band bottom 0.20 eV above r²SCAN's, whose gap is 2.80 eV with the supercell's settings. Unless it is said below, a deep level stays put while those edges move, so its depth changes by that edge's shift.", "The level (+2/0) takes more than one electron at once (negative U), and there the charge +1 lies 0.19 eV higher.", "At a charge of +2, one Al atom nearby moves 1.2 Å away from the site, and then has 4 S at 2.19 to 2.41 Å. At a charge of 0, its nearest Al (at first 2.25 Å away) moves about 0.35 Å inwards. At a charge of −1, with one unpaired electron and 70% of the atoms' spin on two La, its nearest Al (at first 2.25 Å away) moves about 0.35 Å inwards.", "At a charge of 0 the defect can capture a hole from the valence-band top, which frees 2.03 eV. The atoms then move, by 3.5 amu^½ Å in mass-weighted distance, and give 0.80 eV to phonons, so the emission peaks at 1.24 eV. Of that relaxation, 0.19 eV is the correction for the cell's size, mostly for the ions' polarisation beyond it. The motion and its forces are only those within the cell. By the forces that set off that motion, the phonons' mean energy is 34 meV, and so the Huang–Rhys factor is 23. That makes the band 0.39 eV wide at half its height in the cold, and 0.51 eV at 300 K. The two states' parabolas cross 0.48 eV up, which is the classical barrier to capture without light. Any error in HSE06's gap passes into these energies. This capture is at the level (+1/0), 2.03 eV above the valence-band top and 1.34 eV below the conduction-band bottom. That isn't among the levels above, since the state at a charge of +1 misses being stable by 0.19 eV where it comes nearest. In that state, with one unpaired electron and 57% of the atoms' spin on one Al and two La, its nearest Al (at first 2.25 Å away) moves about 0.05 Å outwards. Stiff modes rule the phonons' mean energy, so the Huang–Rhys factor is a lower bound. In our tests in GaN, this method's emission peaks were 0.15 to 0.9 eV too low.", "Much of the conduction-band bottom lies on La, whose 4f levels r²SCAN misplaces, so the defect's levels are less sure than usual.", "With the Fermi level less than 1.43 eV above the valence-band top its energy is below zero, so it would form until it had pushed the Fermi level back.", "The level (0/−1) lies inside r²SCAN's own conduction band, and would leave the gap if it moved with that edge to HSE06's. The level (0/−1) lies so near the conduction-band bottom that the charge −1 may not be stable. Only the nearest neighbours are listed, so longer bonds may be left out. HSE06 often makes so wide a gap too narrow, by a few tenths of an eV or, in the widest, by over 2 eV, so levels may lie further from one edge or both than is given, and one just inside the true gap may be missed. The edges' error also passes into the formation energies of charged states, and of those with a shallow or localised carrier."]}, "run_times": {"this_property": ["Our DFT code, r²SCAN single point (24 atoms, 36 k-points): 25 s on 4 vCPUs (Intel Xeon).", "Our DFT code, HSE06 single point with band energies (24 atoms, 36 k-points, bands at 1 k-point): 2.5 min on 32 vCPUs (Intel Xeon).", "Our DFT code, r²SCAN single point with band energies (24 atoms, 45 k-points, bands at 4 k-points): 27 s on 4 vCPUs (Intel Xeon).", "Our DFT code, r²SCAN DFPT Γ-point phonons, permittivity and Born charges with their ground state (24 atoms, 36 k-points, further k-points of its own for the field's response): 2.2 min on 16 vCPUs (AMD EPYC).", "pydefect, finite-size charge corrections, 14 runs: 2 to 3 s each on 4 vCPUs (AMD EPYC), summing to 29 s.", "Its runs, timed or not, include those on the perfect crystal, and any on an element, but not those behind its hull of competing phases."]}}